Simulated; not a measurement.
{"formula": "YbC2", "space_group": "I4/mmm", "property": "phonon spectrum", "method": {"name": "harmonic phonons by finite displacements in r²SCAN", "program": "The DFT code for the forces and phonopy 4.13 for the interpolation, with our own scripts for the force constants and sums", "known_error": "Our tests against measurement had no spectrum whose electrons changed their state."}, "notes": ["Wavevectors q are in the reciprocal axes of the conventional cell.", "The values leave out spin–orbit coupling.", "The remaining notes are on the crystal's structure and ground state.", "r²SCAN binds trivalent Yb too weakly, by about 0.6 eV for each Yb atom beyond its usual error, and divalent YbCl₂ by 0.4, in our tests against measurement. It also puts Yb's filled 4f levels too high, which narrows the gap of a compound of divalent Yb or closes it."], "caution": "Some of these results are doubtful; see the notes after them.", "structure": {"cell": {"a": 3.682, "c": 6.177}, "sites": [["Yb", "2a", 0, 0, 0], ["C", "4e", 0, 0, 0.397]], "relaxed_in": "r²SCAN", "starting_structure": "a calculated one from the Materials Project"}, "values": {"has_imaginary_modes": null, "highest_frequency_cm-1": null, "mean_frequency_cm-1": null, "zero_point_energy_meV_per_atom": null, "vibrational_entropy_J_per_K_mol_atoms": null, "isochoric_heat_capacity_J_per_K_mol_atoms": null}, "ground_state": {"method": "r²SCAN", "program": "dft", "energy_above_hull_meV_per_atom": 3, "magnetic_order": "ferromagnetic", "kind_of_order_is_decided_in_this_method": false}, "notes_on_the_results": {"notes": ["The spectrum isn't settled, since shifts of the atoms by about 0.003 Å changed the energy or the moments by more than harmonic forces allow.", "So the following numbers, which the forces give all the same, don't count as values. They may be far off, and show neither that the crystal is stable nor that it would distort. They were found by frozen waves at 13 distinct wavevectors, interpolated by phonopy from a superlattice that is at least 14 Å across. The lowest mode is 32 cm⁻¹ at q = (0, 0, 1/2).", "At Γ the optical modes are at 264 (×2), 347, 396 (×2) and 1762 cm⁻¹. No mode elsewhere is higher.", "On the zone's boundary, where a wave doubles the cell, the lowest mode at each point is 64 cm⁻¹ at q = (1/2, 1/2, 0), 75 cm⁻¹ at q = (0, 0, 1) and 82 cm⁻¹ at q = (1/2, 0, 1/2). The softest has 90% of its kinetic energy on Yb, and moves the atoms mostly along c. Yb moves furthest.", "With every imaginary mode taken as a real one of the same size, the sums over the zone give a mean frequency of 414 cm⁻¹, a zero-point energy of 77.0 meV per atom, and at 298 K an entropy of 24.1 and a heat capacity of 19.3 J/(K·mol of atoms). The lowest gap in the spectrum runs from 123 to 244 cm⁻¹.", "The remaining notes are on the crystal's structure and ground state.", "The magnetic order is undecided, since the lowest states are too close to rank with confidence. DFT often gives a metal weak moments that the real one lacks, so this one's may not be real.", "Spin–orbit coupling takes the ground state's density of states at the Fermi level from 1.06 to 1.80 per eV per atom. So large a change may come from a sharp peak, and is then unreliable.", "Spin–orbit coupling takes the ground state's largest spin moment from 0.28 to 0.17 μB."]}, "run_times": {"this_property": ["r²SCAN single point (3 atoms, 16×16×16 k-mesh, spin-polarised): 31 s on 4 vCPUs (Intel Xeon).", "r²SCAN single point, 4 runs (3 atoms, 16×16×16 k-mesh, spin-polarised): 6.3 to 10 min each on 16 vCPUs (Intel Xeon), summing to 33 min.", "r²SCAN single point, 32 runs (spin-polarised): from 7.0 min (6 atoms, 2,048 k-points) to 38 min (12 atoms, 1,024 k-points) on 32 vCPUs, summing to 12 h.", "r²SCAN single point, with its SCF unconverged, 44 runs (12 atoms, 1,024 k-points, spin-polarised): 13 to 68 min each on 16 vCPUs, summing to 23 h.", "phonopy, phonon spectrum and thermal properties from given force constants (3 atoms): 2 s on 4 vCPUs (AMD EPYC).", "Together these used 741 vCPU-hours."]}}